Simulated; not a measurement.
{"formula": "CdNiCl5", "space_group": "C2/c", "property": "magnetic ground state among collinear orders", "method": {"name": "r²SCAN+U (U = 2.4 eV on Ni)", "program": "dft", "known_error": "On oxides and halides with a U in our tests, it told rightly whether a magnet has a net moment or is an antiferromagnet in 158 of 184, missed measured ordered moments by 0.3 μB on average, and gave an order to 10 of 11 that really have none. Its competing phases and elements may have used any of our builds. Put on one zero, their energies agreed within 0.13 meV per atom in nine of ten, but about one magnetic run in fifty ended in another state."}, "notes": ["The moments are spins alone, and a site's is that within a sphere whose radius is about 0.4 of its atom's shortest bond.", "A label such as Cl2 counts that element's sites, in the structure's order.", "In our tests on five chlorides and bromides, the gap in r²SCAN with a U was up to 1.5 eV too narrow."], "caution": "Some of these results are doubtful; see the notes after them.", "structure": {"cell": {"a": 9.161, "b": 8.317, "c": 9.309, "beta": 110.17}, "sites": [["Cd", "4e", 0, 0.0549, 0.25], ["Ni", "4c", 0.25, 0.25, 0], ["Cl", "4e", 0, 0.7504, 0.25], ["Cl", "8f", 0.1021, 0.3009, 0.1395], ["Cl", "8f", 0.2156, -0.0132, 0.0186]], "relaxed_in": "r²SCAN+U (U = 2.4 eV on Ni)", "starting_structure": "a calculated one from the Alexandria database"}, "values": {"magnetic_order": "antiferromagnetic", "kind_of_order_is_decided_in_this_method": true, "net_moment_μB_per_formula_unit": 0.0, "site_moments_μB": {"Ni": [1.13, -1.13], "Cl2": [0.05, -0.05], "Cl3": [0.05, -0.05]}, "list_of_orders": [{"order": "the ground state's order (spins opposed in all of the Ni–Ni pairs at 5.37 Å, none at 6.17 Å and all at 6.22 Å)", "energy_meV_per_magnetic_atom": -45}, {"order": "spins opposed in all of the Ni–Ni pairs at 5.37 Å, all at 6.17 Å and none at 6.22 Å", "energy_meV_per_magnetic_atom": -45}, {"order": "spins opposed in half of the Ni–Ni pairs at 5.37 Å, none at 6.17 Å and half at 6.22 Å", "energy_meV_per_magnetic_atom": -23}, {"order": "spins opposed in half of the Ni–Ni pairs at 5.37 Å, all at 6.17 Å and half at 6.22 Å", "energy_meV_per_magnetic_atom": -23}, {"order": "parallel spins", "energy_meV_per_magnetic_atom": 0}]}, "ground_state": {"method": "r²SCAN+U", "program": "dft", "energy_above_hull_meV_per_atom": 153}, "notes_on_the_results": {"notes": ["By their coarse meshes of k-points, the list's energies can be several meV off.", "Spins are opposed in all of the Ni–Ni pairs at 5.29 Å and in none at 6.19 Å. The spins form alternating (001) layers, 4.4 Å apart. The pairs that Cl bridges at over 140° are Ni–Cl–Ni at 5.29 Å (180°), all opposed.", "This is the lowest state found from 13 collinear starts. The list's distances and energies, per Ni, are from rougher runs with fewer k-points, on the structure relaxed from parallel spins. With the two compared states relaxed and with the full k-points, this state lies 49 meV per Ni below parallel spins. The list leaves out further states, from −22 up.", "The electrons with a U may settle in several states, and this is the lowest that a search found in this cell."]}}